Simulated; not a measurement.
{"formula": "Tl2NiRh3F12", "space_group": "R-3m", "property": "a calculation that gave no result", "of": {"calculation": "magnetocrystalline anisotropy", "settings": {"functional": "r2SCAN", "self-consistent": false}}, "method": {"name": "magnetocrystalline anisotropy, for the crystal as relaxed in r²SCAN+U (U = 2.4 eV on Ni)", "program": "dft"}, "notes": ["The remaining notes are on the crystal's structure and ground state.", "r²SCAN+U can choose the wrong magnetic order, or give one to a crystal that really has none."], "caution": "The crystal's structure or ground state is in some doubt; see the notes after the results.", "structure": {"cell": {"a": 7.426, "c": 17.835}, "sites": [["Tl", "6c", 0, 0, 0.3435], ["Ni", "3a", 0, 0, 0], ["Rh", "9d", 0.5, 0, 0.5], ["F", "18h", 0.1317, 0.8683, 0.9418], ["F", "18h", 0.1305, 0.8695, 0.198]], "relaxed_in": "r²SCAN+U (U = 2.4 eV on Ni)", "starting_structure": "a calculated one from the Alexandria database"}, "ground_state": {"method": "r²SCAN+U", "program": "dft", "energy_above_hull_meV_per_atom": 51, "magnetic_order": "ferromagnetic"}, "notes_on_the_results": {"notes": ["The anisotropy is not settled, since the spins' response to spin–orbit coupling could not be solved.", "The remaining notes are on the crystal's structure and ground state.", "The ground state's Fermi level lies about 0.2 eV above a gap of about 0.9 eV, with 1 electron between them for every 18 atoms.", "The crystal comes out as a metal with its U, which suits insulators: a U favours moments, and an order of charges or orbitals that would open a gap can be missed."]}, "run_times": {"this_calculation": ["r²SCAN single point with force-theorem magnetic anisotropy, stopped by an error (18 atoms, 5×5×5 k-mesh, spin-polarised): 23 s on 16 vCPUs (AMD EPYC)."]}}